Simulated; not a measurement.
{"material": "Pmmn TaNi₃(001) on Fm-3m ZrN(100)", "family": "joints between two conductors", "design": {"substrate": "ZrN", "film": "TaNi3", "fit": 1}, "method": "One abrupt interface between two stoichiometric slabs in vacuum, at 0 K, with the film strained to the substrate. Indices are on the axes of each space group's standard setting. Each crystal was relaxed beforehand in r²SCAN+rVV10 in VASP. The learned potential PET-MAD ranked its faces and endings, and with D3 chose the arrangement, and but for magnetic metals and some other magnets set the film's thinning and inner displacements and each slab's far face, which DFT holds as they are. r²SCAN+rVV10 in our DFT code (PAW, 480 eV, dipole correction) relaxed up to 6 Å on each side of the interface, and the same atoms of each slab alone, for up to three pairs of endings. The values are those of the pair with the highest work of separation less the cost of its two cuts, which is the potential's less what the bare slabs gain in DFT.", "check_against_measurements": {"summary": "The works were compared with published values for 30 pairs. The 6 pairs of solid elements, whose values rest on estimated surface energies, were 0.27 J/m² off (root mean square), but the 24 of a metal on a carbide, nitride or boride, mostly measured as liquid drops and then raised by 28% (the median by which the solid metals' calculated surface energies exceed their liquids' measured surface tensions), were 1.3 J/m² too high on average, and their differences hardly beat predicting none (1.15 against 1.26 J/m²). The work functions of 41 faces, nearly all of elements, were 0.31 eV off, and 0.11 eV too low on average. Works between other compounds, and the distance, are unchecked. About a fifth of the library was added after this comparison: most of its magnets, ordered alloys and semimetals, every crystal of over 24 atoms, and those with Pr, Nd or a noble gas.", "properties": {"work of separation": {"bar": "missed, with an error in a change of 1.18 J/m², against a bar of 0.45 and 1.44 for predicting no change", "least_change_taken_as_resolved": "1.45 J/m²"}, "contact potential": {"bar": "missed, with an error in a change of 0.41 eV, against a bar of 0.30 and 0.82 for predicting no change", "least_change_taken_as_resolved": "0.45 eV"}}}, "warnings": ["Nothing tests how far the two crystals would react in time, or whether this interface could be grown. Other faces, endings or oxygen contents can give very different values."], "substrate": {"formula": "ZrN", "space_group": "Fm-3m", "lattice_lengths_A": [4.58, 4.58, 4.58], "face": "(100)", "cells_in_the_ending": 1, "outer_planes_before_relaxing": "ZrN, ZrN at 2.3 Å", "on_the_relaxed_bare_face": "each element's outermost atom lies at a depth of 0.0 Å for N and 0.2 Å for Zr", "bare_work_function_eV": 2.2}, "film": {"formula": "TaNi3", "space_group": "Pmmn", "lattice_lengths_A": [4.198, 5.043, 4.493], "face": "(001)", "cells_in_the_ending": 1, "outer_planes_before_relaxing": "Ni₂, TaNi at 0.8 Å, TaNi at 2.3 Å", "on_the_relaxed_bare_face": "each element's outermost atom lies at a depth of 0.0 Å for Ni and 0.8 Å for Ta", "note": "The lattice lengths are the unstrained crystal's, and the bare levels the strained film's.", "bare_work_function_eV": 4.93}, "fit": "4 cells of TaNi₃(001) on 8 of ZrN(100), with [1-10] along [011], in 83.9 Å² and 192 atoms; the film is strained by +3.1% and −4.0% in the plane and +0.7% along its normal", "values": {"work_of_separation_J_per_m2": 2.94, "shortest_distance_across_A": 2.01, "contact_potential_eV": 2.73}, "standard_errors": {}, "definitions": {"work_of_separation_J_per_m2": "The energy to part the interface into two relaxed slabs, with the film still strained.", "shortest_distance_across_A": "The shortest distance between an atom of the substrate and one of the film.", "contact_potential_eV": "The film's work function less the substrate's, on the bare faces that join."}, "search": ["the learned potential PET-MAD, with D3's dispersion, relaxed 32 placings, and has a work of separation of 2.95 J/m² for this one", "ZrN ends, before relaxing and in one cell of its face, in ZrN, ZrN at 2.3 Å", "TaNi₃ ends, before relaxing and in one cell of its face, in Ni₂, TaNi at 0.8 Å, TaNi at 2.3 Å"], "other_endings": [], "bonding": "shortest distance across 2.01 Å (Ni–N, the film's atom first); contacts within 1.17 times their covalent radii and 0.7 Å of both atoms' shortest: Ni–N 3.6 per nm² at 2.01–2.06 Å, Ni–Zr 16.7 per nm² at 2.44–3.16 Å, Ta–Zr 2.4 per nm² at 3.30–3.39 Å", "structure": {"cell_A": [[-6.477, 0.0, 0.0], [-3.239, -12.955, 0.0], [0.0, 0.0, 40.32]], "symbols": "Zr N Zr N Zr N Zr N Zr N Zr N Zr N Zr N Zr N Zr N Zr N Zr N Zr N Zr N Zr N Zr N Zr N Zr N Zr N Zr N Zr N Zr N Zr N Zr N Zr N Zr N Zr N Zr N Zr N Zr N Zr N Zr N Zr N Zr N Zr N Zr N Zr N Zr N Zr N Zr N Zr N Zr N Zr N Zr N Zr N Zr N Zr N Zr N Ni Ni Ni Ta Ta Ni Ni Ni Ni Ni Ni Ta Ta Ni Ni Ni Ni Ni Ni Ta Ta Ni Ni Ni Ni Ni Ni Ta Ta Ni Ni Ni Ni Ni Ni Ta Ta Ni Ni Ni Ni Ni Ni Ta Ta Ni Ni Ni Ni Ni Ni Ta Ta Ni Ni Ni Ni Ni Ni Ta Ta Ni Ni Ni Ni Ni Ni Ta Ta Ni Ni Ni Ni Ni Ni Ta Ta Ni Ni Ni Ni Ni Ni Ta Ta Ni Ni Ni Ni Ni Ni Ta Ta Ni Ni Ni", "substrate_atoms": 96, "positions_from_the_learned_potential_A": [[-4.86, -8.1, 7.46], [-6.47, -6.48, 7.26], [-6.48, -9.72, 9.64], [-4.86, -8.1, 9.61], [-4.86, -8.1, 11.92], [-3.24, -9.72, 11.92], [-6.48, -9.72, 14.21], [-4.86, -8.1, 14.21], [-4.84, -8.1, 16.5], [-6.46, -9.72, 16.57], [-6.45, -9.69, 18.91], [-4.84, -8.1, 18.76], [-4.86, -4.86, 7.46], [-6.47, -3.24, 7.26], [-6.48, -6.48, 9.64], [-4.86, -4.86, 9.61], [-4.86, -4.86, 11.92], [-3.24, -6.48, 11.92], [-6.48, -6.48, 14.21], [-4.86, -4.86, 14.21], [-4.88, -4.86, 16.5], [-6.48, -6.48, 16.58], [-6.49, -6.5, 18.91], [-4.9, -4.85, 18.7], [-4.86, -1.62, 7.46], [-9.71, -12.95, 7.26], [-6.48, -3.24, 9.64], [-4.86, -1.62, 9.61], [-4.86, -1.62, 11.92], [-3.24, -3.24, 11.92], [-6.48, -3.24, 14.21], [-4.86, -1.62, 14.21], [-4.87, -1.61, 16.5], [-6.49, -3.24, 16.58], [-6.56, -3.22, 19.0], [-4.88, -1.61, 18.72], [-8.1, -8.1, 7.46], [-3.23, -6.48, 7.26], [-3.24, -9.72, 9.64], [-8.09, -8.1, 9.61], [-8.1, -8.1, 11.92], [-6.48, -9.72, 11.92], [-3.24, -9.72, 14.21], [-8.1, -8.1, 14.21], [-8.1, -8.09, 16.5], [-3.22, -9.72, 16.57], [-3.16, -9.74, 18.92], [-8.05, -8.11, 18.67], [-1.62, -4.86, 7.46], [-3.23, -3.24, 7.26], [-3.24, -6.48, 9.64], [-1.62, -4.86, 9.61], [-1.62, -4.86, 11.92], [-6.48, -6.48, 11.92], [-3.24, -6.48, 14.21], [-1.62, -4.86, 14.21], [-1.62, -4.86, 16.5], [-3.24, -6.48, 16.59], [-3.26, -6.46, 18.98], [-1.67, -4.83, 18.7], [-1.62, -1.62, 7.46], [-6.47, -12.95, 7.26], [-3.24, -3.24, 9.64], [-1.62, -1.62, 9.61], [-1.62, -1.62, 11.92], [-6.48, -3.24, 11.92], [-3.24, -3.24, 14.21], [-1.62, -1.62, 14.21], [-1.62, -1.62, 16.49], [-3.25, -3.24, 16.52], [-3.3, -3.23, 18.8], [-1.65, -1.61, 18.68], [-4.86, -11.33, 7.46], [-6.47, -9.71, 7.26], [-3.24, -0.0, 9.64], [-4.86, -11.34, 9.61], [-4.86, -11.34, 11.92], [-0.0, 0.0, 11.92], [-3.24, 0.0, 14.21], [-4.86, -11.34, 14.21], [-4.85, -11.33, 16.49], [-6.47, -12.95, 16.57], [-6.45, -12.93, 18.97], [-4.81, -11.36, 18.67], [-8.1, -11.33, 7.46], [-3.23, -9.71, 7.26], [-0.0, -0.0, 9.64], [-8.09, -11.34, 9.61], [-8.1, -11.34, 11.92], [-3.24, 0.0, 11.92], [0.0, 0.0, 14.21], [-8.1, -11.34, 14.21], [-8.08, -11.34, 16.49], [-6.47, -0.0, 16.55], [-0.0, -0.0, 18.89], [-8.08, -11.36, 18.7], [-1.51, -3.87, 33.06], [-3.5, -5.47, 33.06], [-3.72, -3.05, 32.41], [-1.7, -1.43, 32.24], [-2.51, -4.67, 30.91], [-6.96, -3.05, 30.7], [-2.69, -2.23, 30.04], [-4.75, -3.88, 30.04], [-1.51, -3.88, 28.6], [-3.5, -5.47, 28.6], [-3.72, -3.05, 27.9], [-1.7, -1.43, 27.75], [-2.51, -4.67, 26.38], [-6.96, -3.05, 26.23], [-2.67, -2.21, 25.57], [-4.77, -3.88, 25.57], [-1.47, -3.86, 24.09], [-3.5, -5.46, 24.09], [-3.71, -3.03, 23.62], [-1.72, -1.48, 23.14], [-2.65, -4.35, 21.84], [-6.77, -3.05, 21.7], [-2.07, -1.84, 20.6], [-4.87, -4.35, 20.62], [-5.56, -7.11, 33.06], [-7.55, -8.71, 33.06], [-7.77, -6.29, 32.41], [-5.74, -4.67, 32.24], [-6.55, -7.91, 30.91], [-4.53, -6.29, 30.7], [-6.74, -5.47, 30.04], [-2.32, -7.11, 30.04], [-5.56, -7.11, 28.6], [-7.55, -8.71, 28.6], [-7.77, -6.29, 27.9], [-5.74, -4.67, 27.75], [-6.56, -7.91, 26.38], [-4.53, -6.29, 26.23], [-6.74, -5.46, 25.53], [-2.33, -7.11, 25.53], [-5.58, -7.1, 24.12], [-7.56, -8.72, 24.11], [-7.81, -6.24, 23.44], [-5.68, -4.64, 23.2], [-6.57, -7.88, 21.98], [-4.57, -6.35, 21.79], [-6.97, -5.45, 21.2], [-2.32, -7.0, 21.23], [-3.13, -10.35, 33.06], [-5.12, -11.95, 33.06], [-5.34, -9.53, 32.41], [-3.31, -7.91, 32.24], [-4.13, -11.15, 30.91], [-8.58, -9.53, 30.7], [-4.31, -8.7, 30.04], [-6.37, -10.35, 30.04], [-3.13, -10.35, 28.6], [-5.12, -11.94, 28.6], [-5.34, -9.53, 27.9], [-3.32, -7.91, 27.75], [-4.13, -11.15, 26.38], [-8.58, -9.53, 26.23], [-4.32, -8.71, 25.55], [-6.38, -10.37, 25.52], [-3.14, -10.37, 24.13], [-5.12, -11.96, 24.07], [-5.34, -9.55, 23.48], [-3.36, -7.96, 23.26], [-3.98, -11.12, 21.88], [-8.57, -9.45, 21.65], [-4.38, -8.59, 20.87], [-6.21, -10.29, 21.27], [-3.94, -0.64, 33.06], [-5.93, -2.23, 33.06], [-9.39, -12.77, 32.41], [-7.36, -11.15, 32.24], [-4.93, -1.43, 30.91], [-6.15, -12.77, 30.7], [-8.36, -11.94, 30.04], [-0.7, -0.64, 30.04], [-3.94, -0.64, 28.6], [-5.93, -2.23, 28.6], [-9.39, -12.77, 27.9], [-7.36, -11.15, 27.75], [-4.94, -1.43, 26.38], [-6.15, -12.77, 26.23], [-8.35, -11.95, 25.55], [-0.72, -0.66, 25.52], [-3.92, -0.64, 24.05], [-5.9, -2.19, 24.03], [-9.36, -12.77, 23.52], [-7.43, -11.19, 23.2], [-4.5, -1.76, 21.59], [-6.05, -12.7, 21.7], [-8.18, -11.68, 20.7], [-0.18, -0.58, 21.35]], "relaxed_positions_A": [[-4.86, -8.1, 7.46], [-6.47, -6.48, 7.26], [-6.48, -9.72, 9.64], [-4.86, -8.1, 9.61], [-4.86, -8.1, 11.92], [-3.24, -9.72, 11.92], [-6.48, -9.72, 14.21], [-4.86, -8.1, 14.21], [-4.84, -8.1, 16.51], [-6.46, -9.72, 16.58], [-6.43, -9.71, 18.92], [-4.84, -8.09, 18.76], [-4.86, -4.86, 7.46], [-6.47, -3.24, 7.26], [-6.48, -6.48, 9.64], [-4.86, -4.86, 9.61], [-4.86, -4.86, 11.92], [-3.24, -6.48, 11.92], [-6.48, -6.48, 14.21], [-4.86, -4.86, 14.21], [-4.88, -4.86, 16.52], [-6.48, -6.48, 16.58], [-6.49, -6.48, 18.91], [-4.91, -4.85, 18.69], [-4.86, -1.62, 7.46], [-9.71, -12.95, 7.26], [-6.48, -3.24, 9.64], [-4.86, -1.62, 9.61], [-4.86, -1.62, 11.92], [-3.24, -3.24, 11.92], [-6.48, -3.24, 14.21], [-4.86, -1.62, 14.21], [-4.88, -1.61, 16.5], [-6.49, -3.24, 16.57], [-6.57, -3.23, 19.01], [-4.88, -1.61, 18.73], [-8.1, -8.1, 7.46], [-3.23, -6.48, 7.26], [-3.24, -9.72, 9.64], [-8.09, -8.1, 9.61], [-8.1, -8.1, 11.92], [-6.48, -9.72, 11.92], [-3.24, -9.72, 14.21], [-8.1, -8.1, 14.21], [-8.09, -8.09, 16.5], [-3.23, -9.72, 16.58], [-3.14, -9.73, 18.94], [-8.05, -8.12, 18.68], [-1.62, -4.86, 7.46], [-3.23, -3.24, 7.26], [-3.24, -6.48, 9.64], [-1.62, -4.86, 9.61], [-1.62, -4.86, 11.92], [-6.48, -6.48, 11.92], [-3.24, -6.48, 14.21], [-1.62, -4.86, 14.21], [-1.63, -4.87, 16.5], [-3.24, -6.48, 16.59], [-3.29, -6.45, 19.01], [-1.68, -4.82, 18.7], [-1.62, -1.62, 7.46], [-6.47, -12.95, 7.26], [-3.24, -3.24, 9.64], [-1.62, -1.62, 9.61], [-1.62, -1.62, 11.92], [-6.48, -3.24, 11.92], [-3.24, -3.24, 14.21], [-1.62, -1.62, 14.21], [-1.63, -1.62, 16.51], [-3.26, -3.24, 16.53], [-3.3, -3.23, 18.81], [-1.65, -1.62, 18.67], [-4.86, -11.33, 7.46], [-6.47, -9.71, 7.26], [-3.24, -0.0, 9.64], [-4.86, -11.34, 9.61], [-4.86, -11.34, 11.92], [0.0, 0.0, 11.92], [-3.24, 0.0, 14.21], [-4.86, -11.34, 14.21], [-4.85, -11.33, 16.5], [-6.48, -12.95, 16.57], [-6.45, -12.93, 18.98], [-4.81, -11.36, 18.68], [-8.1, -11.33, 7.46], [-3.23, -9.71, 7.26], [-0.0, -0.0, 9.64], [-8.09, -11.34, 9.61], [-8.1, -11.34, 11.92], [-3.24, 0.0, 11.92], [0.0, 0.0, 14.21], [-8.1, -11.34, 14.21], [-8.08, -11.34, 16.51], [-6.47, -0.0, 16.56], [-0.0, -0.01, 18.91], [-8.08, -11.37, 18.7], [-1.5, -3.87, 33.09], [-3.5, -5.47, 33.08], [-3.72, -3.05, 32.43], [-1.69, -1.43, 32.26], [-2.5, -4.67, 30.93], [-6.95, -3.05, 30.72], [-2.68, -2.22, 30.06], [-4.75, -3.87, 30.06], [-1.51, -3.87, 28.62], [-3.49, -5.46, 28.62], [-3.72, -3.05, 27.92], [-1.69, -1.43, 27.77], [-2.5, -4.67, 26.4], [-6.95, -3.05, 26.25], [-2.67, -2.21, 25.59], [-4.76, -3.88, 25.58], [-1.46, -3.85, 24.1], [-3.49, -5.46, 24.11], [-3.7, -3.03, 23.62], [-1.73, -1.49, 23.13], [-2.62, -4.37, 21.83], [-6.78, -3.05, 21.72], [-2.06, -1.83, 20.62], [-4.86, -4.34, 20.64], [-5.55, -7.11, 33.09], [-7.54, -8.7, 33.08], [-7.76, -6.29, 32.43], [-5.74, -4.67, 32.26], [-6.55, -7.91, 30.93], [-4.52, -6.29, 30.72], [-6.73, -5.46, 30.06], [-2.32, -7.11, 30.06], [-5.56, -7.11, 28.62], [-7.54, -8.7, 28.62], [-7.76, -6.29, 27.92], [-5.74, -4.67, 27.77], [-6.55, -7.91, 26.4], [-4.52, -6.29, 26.25], [-6.73, -5.45, 25.55], [-2.32, -7.11, 25.56], [-5.56, -7.09, 24.14], [-7.56, -8.73, 24.13], [-7.79, -6.24, 23.48], [-5.66, -4.64, 23.19], [-6.56, -7.86, 22.0], [-4.56, -6.35, 21.81], [-6.95, -5.46, 21.21], [-2.3, -7.03, 21.23], [-3.12, -10.35, 33.09], [-5.12, -11.94, 33.08], [-5.33, -9.53, 32.43], [-3.31, -7.91, 32.26], [-4.12, -11.14, 30.93], [-8.57, -9.53, 30.72], [-4.3, -8.7, 30.06], [-6.36, -10.35, 30.06], [-3.13, -10.35, 28.62], [-5.11, -11.94, 28.62], [-5.33, -9.53, 27.92], [-3.31, -7.91, 27.77], [-4.12, -11.15, 26.4], [-8.57, -9.53, 26.25], [-4.31, -8.71, 25.57], [-6.37, -10.37, 25.55], [-3.12, -10.36, 24.13], [-5.12, -11.96, 24.08], [-5.33, -9.55, 23.5], [-3.34, -7.95, 23.28], [-3.98, -11.12, 21.87], [-8.55, -9.44, 21.7], [-4.36, -8.61, 20.93], [-6.23, -10.27, 21.29], [-3.93, -0.63, 33.09], [-5.93, -2.23, 33.08], [-9.38, -12.77, 32.43], [-7.36, -11.15, 32.26], [-4.93, -1.43, 30.93], [-6.14, -12.76, 30.72], [-8.35, -11.94, 30.06], [-0.7, -0.63, 30.06], [-3.94, -0.63, 28.62], [-5.92, -2.23, 28.62], [-9.38, -12.76, 27.92], [-7.36, -11.15, 27.77], [-4.93, -1.43, 26.4], [-6.14, -12.77, 26.25], [-8.34, -11.95, 25.57], [-0.71, -0.65, 25.55], [-3.91, -0.64, 24.06], [-5.91, -2.2, 24.05], [-9.36, -12.77, 23.55], [-7.42, -11.2, 23.2], [-4.48, -1.8, 21.54], [-6.02, -12.68, 21.71], [-8.17, -11.68, 20.74], [-0.15, -0.59, 21.37]], "largest_force_eV_per_A": 0.031}, "run_times": ["structure search with the learned potential PET-MAD and D3 (192 atoms): 252 s on 16 vCPUs (AMD EPYC).", "r²SCAN+rVV10 relaxation of a slab in our DFT code, 3 runs (96 to 192 atoms): 63 to 998 s each on 16 vCPUs (AMD EPYC).", "r²SCAN+rVV10 single point of a slab in our DFT code (192 atoms): 391 s on 60 vCPUs (Intel Xeon).", "r²SCAN+rVV10 single point of a slab in our DFT code, 2 runs (96 atoms): 108 to 254 s each on 16 vCPUs (AMD EPYC)."]}